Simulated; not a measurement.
{"formula": "LaYNi4", "space_group": "F-43m", "property": "electric field gradients and quadrupole couplings", "method": {"name": "r²SCAN", "program": "our DFT code", "known_error": "In our tests on 74 crystals, 83 quadrupole couplings of various elements lay typically 10% from the measured ones, and within 25% four times in five, though small ones can be far off."}, "notes": ["The gradients are for atoms at rest. Vzz is the tensor's principal value of largest size. A coupling is the size of eQVzz/h, for the isotope's tabulated quadrupole moment Q (Stone, IAEA, INDC(NDS)-0833, 2021).", "The gradient at Ni is less sure than the known error says. In our repeats of gradients over 0.3 × 10²¹ V/m² that passed our other checks, our DFT code's and VASP's sizes differed by over a quarter at 17 of 48 sites of Ni and 12 of 44 of Ir, against 4% of all others."], "values": {"sites": {"La": {"Vzz_1e21_V_per_m2": 0.0}, "Y": {"Vzz_1e21_V_per_m2": 0.0}, "Ni": {"Vzz_1e21_V_per_m2": -3.13, "asymmetry": 0.0, "Vzz_axis": "along ⟨111⟩", "isotope": "61Ni", "quadrupole_coupling_size_MHz": 12.2, "highest_NQR_line_MHz": 6.12}}}, "structure": {"cell": {"a": 7.218}, "sites": [["La", "4a", 0, 0, 0], ["Y", "4c", 0.25, 0.25, 0.25], ["Ni", "16e", 0.6242, 0.6242, 0.6242]], "relaxed_in": "r²SCAN", "starting_structure": "a calculated one from the Alexandria database"}, "ground_state": {"method": "r²SCAN", "program": "our DFT code", "energy_above_hull_meV_per_atom": 30, "magnetic_order": "none"}, "notes_on_the_results": {"notes": ["Among the atoms of Ni, Vzz lies along 4 different directions.", "By Löwdin's projections, Ni's d orbitals hold 8.85 electrons, and dxy + dx²−y² − (dxz + dyz)/2 − dz² is +0.08, with z along the axis of Vzz. These counts move charge from anions to cations, so they compare only between sites with like neighbours, and to about 0.03 electron. A positive imbalance makes Vzz more positive, but uneven p orbitals, which aren't counted, often outweigh it."]}, "run_times": {"this_property": ["Our DFT code, r²SCAN single point with electric field gradients, 2 runs (6 atoms): 18 s (2,000 k-points) and 33 s (16×16×16 k-mesh) on 4 vCPUs (AMD EPYC).", "Our DFT code, r²SCAN single point (6 atoms, 1,024 k-points): 12 s on 4 vCPUs (AMD EPYC).", "Together these used 4.2 vCPU-minutes."]}}